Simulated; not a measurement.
{"material": "amorphous Ge₁₆S₅₀Te₃₄", "nominal_atomic_percent": {"Ge": 16.0, "S": 50.0, "Te": 34.0}, "how_its_cells_were_made": "A learned potential (a NEP) cooled 6 melts of about 100 atoms (starting temperature 1200 K) at 0.7 K/ps, under 0.3 GPa, and another, PET-MAD, annealed them. VASP, in r²SCAN+rVV10 without spin, then relaxed each glass's atoms and volume at 0 K. The melts were cooled under a load, which was chosen to bring six trial glasses near their measured densities. So fast a quench leaves more disorder than a real glass has, and the composition may really crystallise or unmix.", "cell": "Number 3 of 6. One cell's values scatter about the glass's.", "atoms_in_the_cell": {"Ge": 16, "S": 50, "Te": 34}, "structure": {"method": "A learned potential's quench, last relaxed in r²SCAN+rVV10 by our DFT code.", "cubic_cell_side_angstrom": 14.517, "positions_angstrom": {"Ge": [[3.31, 1.1, 1.43], [11.68, 1.78, 1.09], [7.6, 0.08, 4.9], [0.85, 10.31, 1.66], [12.83, 4.6, 2.65], [6.47, 6.64, 0.44], [10.11, 13.9, 0.51], [1.56, 3.59, 3.25], [8.67, 2.65, 6.05], [2.09, 12.92, 1.2], [9.76, 10.6, 14.44], [5.34, 1.72, 11.52], [3.67, 5.79, 4.63], [8.23, 12.05, 2.67], [6.8, 9.52, 1.03], [5.7, 3.22, 0.34]], "S": [[1.88, 5.8, 3.29], [10.92, 3.63, 2.08], [13.42, 3.76, 13.97], [9.38, 8.16, 4.91], [10.91, 2.92, 6.44], [11.71, 1.09, 6.71], [7.85, 3.42, 14.35], [13.76, 1.94, 0.32], [2.81, 2.66, 4.87], [14.46, 8.56, 0.73], [7.84, 0.78, 7.02], [5.01, 12.6, 9.32], [2.96, 14.28, 14.18], [13.23, 12.57, 7.27], [12.44, 6.44, 3.8], [7.79, 4.6, 6.49], [5.53, 14.12, 4.34], [13.75, 9.38, 10.03], [4.55, 3.72, 4.56], [8.01, 13.72, 1.2], [5.1, 8.4, 0.11], [0.14, 14.38, 11.67], [5.04, 5.16, 1.29], [6.6, 0.06, 12.35], [7.63, 10.69, 13.83], [14.0, 5.2, 0.82], [10.29, 1.3, 13.92], [5.21, 7.22, 3.87], [2.42, 14.27, 2.97], [8.37, 1.93, 3.93], [0.72, 9.93, 3.85], [3.0, 10.89, 1.36], [9.92, 10.66, 2.16], [13.99, 3.04, 3.8], [6.46, 3.09, 10.16], [3.12, 6.38, 6.71], [4.75, 8.88, 9.03], [8.85, 12.74, 4.67], [14.49, 12.26, 0.98], [5.48, 1.53, 1.77], [7.98, 7.74, 1.7], [3.38, 0.97, 10.73], [11.49, 14.36, 2.2], [10.67, 8.76, 13.63], [2.25, 3.04, 1.18], [10.84, 12.35, 13.61], [6.29, 10.93, 2.67], [4.32, 2.91, 13.13], [0.44, 6.77, 12.23], [12.93, 0.82, 11.71]], "Te": [[2.34, 5.95, 13.42], [9.3, 5.48, 8.79], [1.03, 13.34, 7.25], [7.69, 5.41, 13.0], [2.75, 7.94, 9.81], [14.02, 12.04, 10.87], [11.91, 0.54, 9.3], [8.65, 12.41, 9.23], [0.97, 5.29, 6.97], [3.34, 1.34, 8.35], [5.47, 10.84, 10.78], [4.7, 4.66, 9.64], [10.07, 9.28, 7.0], [10.62, 10.75, 10.14], [3.18, 10.66, 12.22], [14.46, 9.11, 12.79], [12.65, 12.71, 4.92], [12.85, 10.11, 4.18], [5.13, 12.7, 6.39], [10.94, 3.02, 10.22], [13.95, 7.51, 6.52], [10.2, 5.92, 4.9], [9.32, 8.57, 11.52], [11.22, 6.55, 10.77], [3.67, 10.57, 5.56], [13.11, 4.52, 9.3], [0.7, 3.44, 10.63], [5.54, 8.53, 5.87], [8.6, 0.06, 10.98], [0.54, 1.49, 8.49], [8.12, 8.0, 8.49], [0.7, 9.45, 8.11], [2.09, 12.09, 9.84], [4.51, 6.51, 11.73]]}}, "density": {"method": "The volume that VASP's r²SCAN+rVV10 gave after the learned potential's quench.", "known_error": "It was about 4% under the measured density in 32 chalcogenide glasses and films.", "g_per_cm3": 3.86}, "thermal_conductivity": {"method": "Calculated by the harmonic theory of Allen and Feldman, in r²SCAN+rVV10 without spin, by our plane-wave PAW DFT code. That relaxed the cell's atoms again at its volume, to 0.003 eV/Å, and found its force constants by perturbation theory, at 300 eV and Γ. They were interpolated to 4×4×4 wavevectors. The long-ranged forces of the Born charges are left out in this cell, and the levels there are smeared by 0.05 eV. A mode's diffusivity sums its couplings to the others by the heat flux, and we gave that sum's delta function a Gaussian's standard deviation of 0.45 meV, which is four spacings of the lower half of the modes. The modes have Bose–Einstein statistics, and the structure is frozen at every temperature. Anharmonicity, the long free paths of sound waves, any electrons' heat and a film's interfaces are left out.", "known_error": "It usually reads low, and it failed its check on changes. For about 35 chalcogenide glasses and films at room temperature, it gave a median of about 0.75 of the measured value, and 0.6 to 1.15 for eight in ten. Most bulk selenides read about 0.7, as did Ge₂Sb₂Te₅, the best-measured film, while one laboratory's films and two Te-rich glasses mostly read high. It followed the changes among bulk Ge–Ga–Se glasses, but among like tellurides it did worse than assuming none. Other temperatures are unchecked, and many such glasses soften or crystallise below 600 K.", "at_300_k_w_per_m_k": 0.141, "along_x_y_and_z_at_300_k_w_per_m_k": [0.115, 0.182, 0.127], "by_temperature_w_per_m_k": {"100 K": 0.127, "150 K": 0.135, "200 K": 0.138, "250 K": 0.14, "300 K": 0.141, "400 K": 0.142, "500 K": 0.143, "600 K": 0.143}, "notes_on_the_results": {"cautions": ["Its response to a field was very uneven, or off by over 10% by the program's estimate, so it was run again without the field."]}}, "run_times": ["r²SCAN+rVV10 relaxation, perturbation theory with a field and Allen–Feldman sums in our DFT code (100 atoms): 820 s on 16 vCPUs (AMD EPYC).", "r²SCAN+rVV10 relaxation, perturbation theory and Allen–Feldman sums in our DFT code (100 atoms): 728 s on 16 vCPUs (Intel Xeon)."]}